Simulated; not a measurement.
{"formula": "PuRu2", "space_group": "Fd-3m", "property": "magnetic ground state among collinear orders", "method": {"name": "r²SCAN", "program": "dft", "known_error": "On compounds of Ce, Yb and the actinides in our tests, it told rightly whether a magnet has a net moment or is an antiferromagnet in 29 of 41, and gave moments to 30 of 43 that have no magnetic order."}, "notes": ["The moments are spins alone, and a site's is that within a sphere whose radius is about 0.4 of its atom's shortest bond.", "The values with spin–orbit coupling rest on a further run, with no atom moved and the spins started along c. All the others leave it out.", "The polarisation is averaged over about 0.1 eV.", "A real form can lie above another if it is made at high pressure or temperature. DFT can also misrank two forms, as r²SCAN puts rutile above anatase, and hcp Co above bcc.", "A partly filled 5f shell has several states in r²SCAN, and a calculation can end in one that is up to 0.1 eV per atom above the lowest, with another gap and another ranking of the magnetic orders. In our tests, r²SCAN's volumes for metals with moments on plutonium ran from 6% too small to 10% too large.", "The moments on plutonium are the spins alone, without the orbital moment, which opposes the spin and is usually as large or larger. The real moments on plutonium, and their order, may be quite different, and in many such metals they vanish. With five 5f electrons plutonium's real moment is about 1 μB at most, and with six it is zero, so a larger spin here doesn't mean a larger real moment.", "The fillings of the 5f orbitals in these states weren't compared, so some of the difference between them may not be a coupling of the spins.", "DFT can miss strong correlation in the 5f bands of plutonium, so the real states at the Fermi level may be quite different.", "The magnetic orders were compared without spin–orbit coupling, which is strong on Ru, and can change which is lowest.", "r²SCAN can give a metal moments that are too large, or that the real one lacks, and can choose the wrong order."], "caution": "Some of these results are doubtful; see the notes after them.", "structure": {"origin_choice": 2, "cell": {"a": 7.531}, "sites": [["Pu", "8a", 0.125, 0.125, 0.125], ["Ru", "16d", 0.5, 0.5, 0.5]], "relaxed_in": "r²SCAN", "starting_structure": "a measured one from the Crystallography Open Database"}, "values": {"magnetic_order": "ferrimagnetic", "kind_of_order_is_decided_in_this_method": true, "net_moment_μB_per_formula_unit": 3.37, "magnetisation_T": 0.74, "site_moments_μB": {"Pu": 4.86, "Ru": -0.97}, "spin_polarisation_at_fermi_level_percent": 67, "with_spin_orbit": {"sizes_of_spin_moments_μB": {"Pu": 4.6, "Ru": 0.95}, "net_spin_moment_μB_per_formula_unit": 3.15}, "without_it_on_the_same_k_points": {"sizes_of_spin_moments_μB": {"Pu": 4.86, "Ru": 0.99}, "net_spin_moment_μB_per_formula_unit": 3.33}, "list_of_orders": [{"order": "parallel spins on Pu with Ru opposed", "energy_meV_per_magnetic_atom": 0}, {"order": "spins opposed in 3/4 of the Pu–Pu pairs at 3.26 Å and 1/4 at 6.24 Å", "energy_meV_per_magnetic_atom": 137}, {"order": "spins opposed in all of the Pu–Pu pairs at 3.26 Å and all at 6.24 Å", "energy_meV_per_magnetic_atom": 216}, {"order": "spins opposed in 3/4 of the Pu–Pu pairs at 3.26 Å and 5/12 at 6.24 Å", "energy_meV_per_magnetic_atom": 222}]}, "ground_state": {"method": "r²SCAN", "program": "dft", "energy_above_hull_meV_per_atom": 15}, "notes_on_the_results": {"notes": ["By their coarse meshes of k-points, the list's energies can be several meV off.", "The crystal lies 15 meV per atom above another structure of this formula, one built by analogy with a form of SmRu₂, in space group P6_3/mmc.", "This is the lowest state found from seven collinear starts. The list's distances and energies, per Pu, are from rougher runs with fewer k-points, on the structure relaxed from parallel spins. With the two compared states relaxed and with the full k-points, the best other state whose large spins aren't parallel lies 130 meV per Pu higher. The list leaves out further states, from +231 up."]}}